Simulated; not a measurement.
{"step": "SiHCl2* → SiCl2* + H*", "face": "tetragonal MoSi₂(112)", "about": "Part of a network of reactions for the thermal atomic layer deposition of MoSi2 on itself. The slab was cut from the crystal at rev-vdW-DF2's lattice (a = 3.215, c = 7.867 Å), and is 8.3 Å thick, with its lowest 57% of atoms held and Si outermost. In rev-vdW-DF2 it had the lowest surface energy of 19 endings of 9 low-index faces that aren't polar, each in its smallest cell, at chemical potentials midway between those of the film's equilibria with its two neighbouring solids. In rev-vdW-DF2's tests of this slab with Cl, CO and an adatom, a finer k-mesh than the energies' moved an energy of adsorption by up to 0.02 eV (1.8%), a wider cell (where the site was the same) by 0.03 eV (2.3%), and more held layers by 0.09 eV (7.4%), where the percentages are of those energies' mean size. Its outer atoms shift off their symmetric places, in patterns that lie within 0.02 eV a cell of one another. The film is taken to be this form of the crystal, though it may grow in another, or be amorphous.", "method": "Plane-wave PAW DFT in our DFT code. rev-vdW-DF2 made the structures and vibrations, from starts that learned potentials proposed, and r²SCAN+rVV10, optB88-vdW and RPBE are single points on those structures. optB88-vdW is close kin to rev-vdW-DF2, so their agreement shows little, and RPBE has no dispersion, so it binds large fragments too weakly. A star marks what is adsorbed. Each fragment is alone in its cell on a clean face, where a film that grows is crowded and rough. Energies are electronic, with no zero-point energy unless they say so. The slab is Mo24Si60, with its lowest 48 atoms held, in a cell of 1.24 nm² by 25 Å, with a dipole correction. Its k-mesh is 2×2 shifted for structures and 3×3 for energies, which are extrapolated from a Gaussian smearing of 0.2 eV. Each energy had a search for lower electronic states. rev-vdW-DF2's also tested for a magnet, and the other methods have spin only where it found one. Wavenumbers are with the slab held still, so by the reduced mass the stretch of a bond to one of its atoms is too low, by up to about half where that atom is much the lighter. Reactants and products are each at their lowest found, and apart, from runs that aren't among those timed here. Atoms count as bonded within 1.22 times the sum of their covalent radii plus 0.1 Å, and hollows of different stacking aren't told apart.", "search": "The learned potential PET-MAD began 18 scans and 40 guesses with the bonds half made, and refined the lowest, which it also tried at 24 other places. Another learned potential climbed from 32 copies of the lowest tops. DFT tried 4 of the lowest paths, and a lower one may exist. Moves between sites and conformers are taken to be faster than the step. One calculator jumped between all these structures, which is the likely cause of any warning on its trajectory's energy.", "known_errors": ["Against 15 barriers of small molecules on Ru, Rh, Ir and NiAl, derived from measurements (three are those of functionals that match molecular beams, one of them RPBE), the mean absolute error was 0.41 eV (46% of the mean size) in rev-vdW-DF2, 0.50 (55%) in r²SCAN+rVV10, 0.35 (39%) in optB88-vdW and 0.16 (18%) in RPBE. On average rev-vdW-DF2 put the 7 from the gas 0.56 eV (77%) too low, the 5 splittings on the surface 0.29 eV (31%) too low and the 3 recombinations 0.28 eV (22%) too high. In rev-vdW-DF2, 29 differences between them of over 0.2 eV (0.87 on average) were 58% off, and 86% had the right sign. So rev-vdW-DF2 missed our pass mark (0.2 eV and 25%, with differences under 50% off and 85% right in sign). RPBE met it. Trends between faces are barely tested. No measured case had a halogen, a precursor or a large ligand, or was on Mo or a silicide.", "A random 162 steps were searched again on PET-MAD alone, about three times as hard and from another seed. In rev-vdW-DF2 its top was over 0.1 eV lower (about 14% of a typical barrier) in 24, and that much higher in 11. Only 10 of the lower ones were converged saddles that lead to the products, and those were at most 0.5 eV lower.", "As a test of the program alone, VASP made r²SCAN+rVV10 single points on the same structures for 1099 steps of smaller fragments without spin. Its barriers differed from our DFT code's by a mean 0.004 eV (0.6% of their mean size), and by at most 0.03."], "outcome": "The top is a saddle that was converged on DFT's forces, with a negative curvature along its mode. DFT relaxations from its two sides gave the structures before and after it. Those could stop at 0.05 eV/Å, so either may be a shelf and no true minimum.", "top_above_the_reactants_eV": {"rev-vdW-DF2": 0.6, "r²SCAN+rVV10": 0.7, "optB88-vdW": 0.67, "RPBE": 0.68, "range": "0.10 eV, 15% of their mean size (0.10 eV without RPBE)"}, "reaction_energy_eV": {"rev-vdW-DF2": -0.25, "r²SCAN+rVV10": -0.31, "optB88-vdW": -0.18, "RPBE": -0.06, "range": "0.25 eV, 125% of their mean size (0.13 eV without RPBE)", "signs": "agree"}, "rates": {"about": "By transition-state theory, at kT/h over the highest in free energy of the top and the two sides, with no tunnelling, diffusion or count of equivalent paths. Where two fragments meet, a constant is per site, and is to be multiplied by both coverages. The adsorbate's atoms vibrate harmonically on a rigid slab, with imaginary modes and those under 50 cm⁻¹ raised to that, which understates the entropy of what is loosely bound.", "°C": [200, 300, 400], "forward": {"rev-vdW-DF2_zero_point_change_to_the_top_eV": -0.06, "rev-vdW-DF2_prefactor_over_the_top_at_300_°C_per_s": "1.2e+12", "log10_rate_constant_per_s": {"rev-vdW-DF2": [6.4, 7.4, 8.1], "r²SCAN+rVV10": [5.2, 6.4, 7.3], "optB88-vdW": [5.6, 6.7, 7.5], "RPBE": [5.6, 6.7, 7.5], "range": [1.2, 1.0, 0.8], "range_without_RPBE": [1.2, 1.0, 0.8]}}, "backward": {"rev-vdW-DF2_zero_point_change_to_the_top_eV": -0.04, "rev-vdW-DF2_prefactor_over_the_top_at_300_°C_per_s": "2.9e+12", "log10_rate_constant_per_s": {"rev-vdW-DF2": [3.9, 5.4, 6.4], "r²SCAN+rVV10": [2.1, 3.9, 5.2], "optB88-vdW": [3.9, 5.4, 6.4], "RPBE": [5.0, 6.3, 7.2], "range": [2.9, 2.4, 2.0], "range_without_RPBE": [1.8, 1.5, 1.2]}}}, "in_rev-vdW-DF2": {"apart": {"SiHCl2*": "Si to 1 Si", "SiCl2*": "Si to 1 Mo and 1 Si", "H*": "H to 1 Si"}, "along_the_path": {"before": {"eV_against_the_top_on_the_structures_mesh": -0.6, "parting_Si2–H3_Å": 1.49, "bonded": "Si to 1 Si"}, "top": {"eV_against_the_top_on_the_structures_mesh": 0.0, "parting_Si2–H3_Å": 1.67, "bonded": "Si to 2 Si; H to 1 Si"}, "after": {"eV_against_the_top_on_the_structures_mesh": -0.67, "parting_Si2–H3_Å": 3.45, "bonded": "Si to 2 Si; H to 1 Si"}}, "at_the_top": {"bonds_to_the_slab_Å": {"Si2–Si(s)": [2.38, 2.71], "H3–Si(s)": [1.82]}, "own_bonds_Å": {"Cl1–Si2": 2.1, "Si2–H3": 1.67, "Si2–Cl4": 2.08}, "bader_charge_e": -0.37, "bader_charges_e": {"Cl1": -0.73, "Si2": 1.64, "H3": -0.56, "Cl4": -0.73}, "work_function_eV": {"clean": 4.58, "with_it": 4.97}, "largest_move_of_a_slab_atom_Å": 0.19, "wavenumbers_cm-1": "49i 31 71 93 116 171 256 457 519 759 901 975", "structure_Å": "Cl1 0.00 0.00 2.86; Si2 -1.30 -1.26 1.80; H3 -0.12 -2.40 1.52; Cl4 -2.49 -2.33 3.13; Si(s) -2.00 -2.45 -0.53; Si(s) -2.53 -0.01 0.19; Si(s) 0.63 -3.19 0.06"}}, "run_times": ["a search for a fragment's poses with the learned potential PET-MAD (88 atoms): 485 s on 16 vCPUs (AMD EPYC).", "a search for a step's saddles with the learned potential PET-MAD (88 atoms): 1,642 s on 16 vCPUs (AMD EPYC).", "rev-vdW-DF2 search for a saddle and its ends in our DFT code, with the learned potential PET-MAD choosing the steps, 2 runs (88 atoms): 488 to 940 s each on 16 vCPUs (AMD EPYC).", "rev-vdW-DF2 relaxation of a slab in our DFT code (84 atoms): 23 s on 16 vCPUs (AMD EPYC).", "rev-vdW-DF2 single point on a slab in our DFT code, with a search for lower electronic states, 3 runs (84 to 88 atoms): 16 to 257 s each on 16 vCPUs (AMD EPYC).", "r²SCAN+rVV10 single point on a slab in our DFT code, with a search for lower electronic states, 2 runs (84 to 88 atoms): 92 to 157 s each on 16 vCPUs (AMD EPYC).", "optB88-vdW single point on a slab in our DFT code, with a search for lower electronic states, 2 runs (84 to 88 atoms): 29 to 45 s each on 16 vCPUs (AMD EPYC).", "RPBE single point on a slab in our DFT code, with a search for lower electronic states, 2 runs (84 to 88 atoms): 36 to 41 s each on 16 vCPUs (AMD EPYC).", "searches for saddles and their ends with a learned potential, and not DFT (88 atoms): 10 s on one shared H100.", "rev-vdW-DF2 force constants of an adsorbate by finite differences in our DFT code (88 atoms): 416 s on 16 vCPUs (AMD EPYC)."]}